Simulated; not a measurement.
{"formula": "K5NpS6", "space_group": "C2/m", "property": "spin–orbit splittings at the band edges", "method": {"name": "r²SCAN with spin–orbit coupling", "program": "dft", "known_error": "In our tests on 11 semiconductors with no atom heavier than tellurium, r²SCAN's split-off energies were typically 5% under the measured ones (in Carrier and Wei, arXiv:cond-mat/0403409), while its gaps are usually too narrow, and its spin splittings have had only one test against measurement (Sakano et al., arXiv:1205.3005)."}, "notes": ["The bands, and so the gap, were made self-consistent with spin–orbit coupling, with no atom moved.", "The crystal has an inversion, which with time reversal keeps every level twofold, so no band's spins are split.", "Coordinates of k are in the reciprocal axes of the conventional cell.", "The remaining notes are on the crystal's structure and ground state.", "With spin–orbit coupling a gap in r²SCAN+rVV10 is usually too narrow, so it needn't be nearer the real one than the gap without."], "caution": "The crystal's structure or ground state is in some doubt; see the notes after the results.", "values": {"r²SCAN_gap_without_the_coupling_eV": 0.56, "r²SCAN_gap_with_the_coupling_eV": 0.4, "valence_top_at": "zone-boundary point k = (0.5, 0.5, −0.5)", "conduction_bottom_at": "zone-boundary point k = (0, 0, 0.5)", "valence_spin_splitting_meV": 0, "valence_spin_splitting_coefficient_α_eV_Å": 0, "conduction_spin_splitting_meV": 0, "conduction_spin_splitting_coefficient_α_eV_Å": 0}, "structure": {"cell": {"a": 7.58, "b": 12.957, "c": 7.393, "beta": 110.25}, "sites": [["K", "2a", 0, 0, 0], ["K", "4g", 0, 0.3223, 0], ["K", "4h", 0, 0.1647, 0.5], ["Np", "2d", 0, 0.5, 0.5], ["S", "4i", 0.3033, 0, 0.7095], ["S", "8j", 0.2069, 0.3622, 0.71]], "relaxed_in": "r²SCAN+rVV10", "starting_structure": "a calculated one from the Alexandria database"}, "ground_state": {"method": "r²SCAN+rVV10", "program": "dft", "energy_above_hull_meV_per_atom": 122, "magnetic_order": "none"}, "notes_on_the_results": {"notes": ["Without the coupling, the valence edge at the zone-boundary point k = (0.5, 0.5, −0.5) has three levels within 300 meV. With it, the second pair of levels there lies 190 meV lower than the first, and the third 305 meV lower. The closest fit to one threefold level has a split-off energy of 47 meV. That doesn't count as a value, since unrelated levels can fit so small an energy by chance.", "Without the coupling, the conduction edge isn't a threefold level that lies clear of the other bands, so it gets no split-off energy.", "The remaining notes are on the crystal's structure and ground state.", "At its size, the gap in r²SCAN+rVV10 is typically 20 to 40% too narrow, by our tests, and can be under half the real one."]}, "run_times": {"this_property": ["r²SCAN single point, 2 runs (12 atoms): 13 s (3×3×3 k-mesh) and 39 s (5×5×5 k-mesh) on 4 vCPUs (Intel Xeon).", "r²SCAN single point with band energies, 2 runs (12 atoms, 80 k-points): 16 s (bands at 42 k-points) and 27 s (bands at 148 k-points) on 16 vCPUs (Intel Xeon).", "r²SCAN single point with band energies (12 atoms, 80 k-points, bands at 17 k-points): 45 s on 4 vCPUs (Intel Xeon).", "r²SCAN+SOC single point with band energies (12 atoms, 60 k-points, with a search for the band edges over many further k-points): 4.6 min on 16 vCPUs (Intel Xeon).", "Together these used 92 vCPU-minutes."]}}